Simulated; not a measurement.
{"formula": "Ta3Nb2Au2", "space_group": "P-1", "property": "Mössbauer parameters", "of": {"nucleus": "197Au"}, "method": {"name": "r²SCAN", "program": "dft", "known_error": "Those of linear gold(I) were 11 to 38% too small, and those of square-planar gold(III) up to 1.9 mm/s off, most of all where the measured one is near zero."}, "notes": ["Spin–orbit coupling is left out, which can move the gradients at and beside Ta and Au. In our tests it moved some heavy elements' by next to nothing, and Bi's in Bi₂Se₃ by over half.", "The line was fitted to shifts from −1.47 to +2.45 mm/s, so one outside that range may be further off."], "structure": {"cell": {"a": 2.786, "b": 7.127, "c": 7.262, "alpha": 118.64, "beta": 93.51, "gamma": 98.9}, "sites": [["Ta", "1a", 0, 0, 0], ["Ta", "2i", 0.2691, 0.7284, 0.149], ["Nb", "2i", 0.1439, 0.8528, 0.5739], ["Au", "2i", 0.4709, 0.5684, 0.7231]], "relaxed_in": "r²SCAN", "starting_structure": "a calculated one from the Alexandria database"}, "values": {"sites": {"Au": {"isomer_shift_mm_per_s": null, "quadrupole_splitting_mm_per_s": -1.25, "Vzz_1e21_V_per_m2": -11.0, "asymmetry": 0.67, "Vzz_axis": "at 85° to its shortest bond (to Au)"}}}, "ground_state": {"method": "r²SCAN", "program": "dft", "energy_above_hull_meV_per_atom": 96, "magnetic_order": "none"}, "notes_on_the_results": {"notes": ["The parameters are for atoms at rest. Velocities are for the γ ray of 77.3 keV. The splitting has the sign of eQVzz, for the ground level's tabulated quadrupole moment Q of +547 mb (Stone, IAEA, INDC(NDS)-0833, 2021).", "At Au the isomer shift comes out as +3.11 mm/s.", "By Löwdin's projections in the DFT code, Au's d orbitals hold 9.52 electrons, and dxy + dx²−y² − (dxz + dyz)/2 − dz² is +0.04, with z along the axis of Vzz. These counts move charge from anions to cations, so they compare only between sites with like neighbours, and to about 0.03 electron. A positive imbalance makes Vzz more positive, but uneven p orbitals, which aren't counted, often outweigh it.", "The isomer shift is against a source in Pt, from the density at the nucleus by a straight line that is fitted to the measured shifts of 12 sites. It misses those by nearly a fifth of their range, so the shift isn't given as a value."]}, "run_times": {"this_property": ["r²SCAN single point with electric field gradients (7 atoms, 3,520 k-points): 86 s on 16 vCPUs (Intel Xeon).", "r²SCAN single point with electric field gradients on a coarser k-mesh as a check (7 atoms, 1,710 k-points): 92 s on 16 vCPUs (Intel Xeon).", "r²SCAN single point (7 atoms, 756 k-points): 13 s on 16 vCPUs (AMD EPYC).", "Together these used 51 vCPU-minutes."]}}